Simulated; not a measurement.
{"formula": "SiTe2", "space_group": "P2_1/c", "property": "refractive index and optical absorption", "method": {"name": "r²SCAN+rVV10 by independent particles, moved to HSE06's gap, without excitons, local fields, phonons or spin–orbit coupling", "program": "dft", "known_error": "In our tests on 54 crystals with direct gaps over 1.2 eV, it missed the refractive index measured below the gap by 3% on average, while Abbe numbers were about a quarter too high, and absorption near the edge was often only half the measured."}, "notes": ["If p, d or f levels of Te form a band edge, spin–orbit coupling mixes them, which can brighten a weak or forbidden transition, though not one that parity forbids, and can shrink the spread between polarisations.", "The onsets share the error of HSE06's gap. In our tests on 150 semiconductors to which it gave 1 to 4 eV, HSE06 missed the measured gap by 0.3 eV on average, and was up to about 1 eV too narrow in ionic ones.", "The remaining notes are on the crystal's structure and ground state.", "Without spin–orbit coupling, a narrow gap in r²SCAN+rVV10 of a compound of Sb, Te, Hg or Tl can be too wide as well as too narrow.", "With spin–orbit coupling a gap in r²SCAN+rVV10 is usually too narrow, so it needn't be nearer the real one than the gap without."], "caution": "Some of these results are doubtful; see the notes after them.", "values": {"refractive_index_at_long_wavelengths": 2.96, "electronic_permittivity": 8.77, "refractive_index_at_589_nm": 3.58, "refractive_index_at_589_nm_by_polarisation": {"nearly perpendicular to the bc plane": 3.54, "along b": 3.54, "at 6° from c": 3.67}, "birefringence_at_long_wavelengths": 0.12, "birefringence_at_589_nm": 0.123, "abbe_number": null, "onset_of_direct_absorption_at_1_per_μm_eV": 1.85, "onset_above_band_gap_eV": 0.44, "onset_of_direct_absorption_at_10_per_μm_eV": 2.33, "direct_absorption_at_589_nm_per_μm": 4.9, "efficiency_of_an_ideal_solar_cell_0.5_μm_thick_by_direct_absorption_percent": 19.9}, "structure": {"cell": {"a": 8.576, "b": 8.872, "c": 15.985, "beta": 104.44}, "sites": [["Si", "4e", 0.0563, 0.1333, 0.3363], ["Si", "4e", 0.2053, 0.129, 0.667], ["Si", "4e", 0.3629, 0.1306, 1.0004], ["Te", "4e", 0.0682, 0.127, 0.9227], ["Te", "4e", 0.0878, 0.6172, 0.9139], ["Te", "4e", 0.2333, 0.6175, 0.2489], ["Te", "4e", 0.2736, 0.1314, 0.2542], ["Te", "4e", 0.4179, 0.1221, 0.5811], ["Te", "4e", 0.4318, 0.6081, 0.5896]], "relaxed_in": "r²SCAN+rVV10", "starting_structure": "a guess, made by putting other elements into another crystal's structure, and relaxing or resizing it with learned potentials"}, "ground_state": {"method": "r²SCAN+rVV10", "program": "dft", "energy_above_hull_meV_per_atom": 0, "magnetic_order": "none"}, "notes_on_the_results": {"notes": ["Every transition is moved up by 0.38 eV, which makes the least direct gap 1.40 eV, as in HSE06. That is also its band gap.", "The transition across r²SCAN+rVV10's least direct gap, at Γ, is forbidden or nearly so: its Kane energy 2|p|²/m is under 0.01 eV. The first transition at that point whose mean Kane energy is 1 eV or more lies 0.76 eV higher.", "Direct absorption that is under 1 per μm, but can still matter in a thick piece, begins at the least direct gap of 1.40 eV.", "Some polarisation reaches 1 per μm at 1.78 eV, and at 1.92 eV all of them do, a spread of 0.14 eV. The first polarisation lies at 32° from c and the last at 49° from a, 88° apart.", "Up to 8 eV, the mean ε₂, smoothed by 0.1 eV, has a peak of 12 at 4.8 eV.", "Light of 589 nm lies above the direct gap, so the index there is the real part of a complex one, which we haven't tested and which can change fast with the wavelength. The mean index rises by 0.3273 from 656 to 486 nm, for an Abbe number of 7.9, which doesn't count, since the crystal absorbs at or near those wavelengths.", "Sunlight (AM1.5G) offers 32.7 mA/cm² above the band gap of 1.40 eV, of which a film 500 nm thick on a mirror, with no reflection at its front, absorbs 19.8. With only the radiative loss of a perfect absorber with that gap, a film's efficiency would be 19.9%.", "Spin–orbit coupling, which is left out, narrows the least direct gap by 0.16 eV, and may move the onsets by as much. The absorption at 589 nm could then be much stronger.", "The remaining notes are on the crystal's structure and ground state.", "The ground state's band edges weren't searched for again with spin–orbit coupling, so its gap with that may be too wide."]}, "run_times": {"this_property": ["HSE06 single point with band energies (36 atoms, 4 k-points, bands at 6 k-points): 45 s on 32 vCPUs (AMD EPYC).", "r²SCAN+rVV10 single point with independent-particle optics (36 atoms, 24 k-points, 12-point k-mesh for the optics, 418 bands, k·p interpolation between the k-points): 1.9 min on 16 vCPUs (Intel Xeon).", "r²SCAN+rVV10 single point with independent-particle optics (36 atoms, 24 k-points, 1 k-point for the optics, 58 empty bands): 54 s on 16 vCPUs (AMD EPYC).", "Together these used 68 vCPU-minutes."]}}